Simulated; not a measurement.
{"formula": "HfV2", "space_group": "P6_3/mmc", "property": "orbital make-up of the electronic states", "method": {"name": "r²SCAN, with Löwdin's projections of the states", "program": "our DFT code", "known_error": "In our tests on 61 crystals, our DFT code and VASP agreed within 0.05 eV on a centre and 1 point on a share nine times in ten, but another choice of orbitals often changes a share by 10 to 60% of itself, and typically moves a centre by 0.1 eV, or by 0.3 for an early metal's d and 0.7 for a metal's p."}, "notes": ["Our DFT code projects the states on free atoms' orbitals, made orthogonal by Löwdin's method, and our own script averages over energy, so counts and shares are approximate.", "A shell's centre is the mean energy of the middle 80% of its filled states, over all its element's atoms, and its marks are the means around their 10% and 90% points. Its count includes its share of the bonds, so a formally empty shell has one too.", "Energies are from the Fermi level, and states are counted down to −17 eV. A shell may have gaps between its marks, so its centre is a mean and needn't be a level. Weight in a distant band can pull a mark far out, and the centre too.", "Densities of states are of both spins, and are converged to about 5%, except beside narrow peaks and in dips. Those at the Fermi level are averaged over about 0.1 eV, so beside a steep edge they take in its tail.", "The rest of the states lies in shells that aren't named, such as most elements' outer s, or in no orbital, as between the atoms. Most metals' empty p shells aren't projected on, so their neighbours' counts and shares take in part of that weight.", "These states are calculated without spin–orbit coupling, which would split Hf 5d.", "The remaining notes are on the crystal's structure and ground state.", "r²SCAN can give a metal moments that are too large, or that the real one lacks, and can choose the wrong order.", "r²SCAN's large moments on V made several metals' volumes over 5% too large in our tests."], "caution": "The crystal's structure or ground state is in some doubt; see the notes after the results.", "values": {"filled_shells": {"Hf 5d": {"electrons_per_atom": 3.1, "centre_eV": -1.38, "lower_mark_eV": -3.1, "upper_mark_eV": -0.2}, "V 3d": {"electrons_per_atom": 4.0, "centre_eV": -1.19, "lower_mark_eV": -2.8, "upper_mark_eV": -0.3}}, "states_at_the_fermi_level_per_eV_per_atom": 1.43, "mean_states_per_eV_per_atom_in_ranges_from_the_fermi_level": {"−1.5 to 0 eV": 1.84, "−0.3 to 0 eV": 1.54, "0 to 0.3 eV": 1.25, "0 to 1.5 eV": 0.81}, "shares_at_the_fermi_level_percent": {"V 3d": 57, "Hf 5d": 30, "the rest": 13}, "states_at_the_fermi_level_per_eV_per_atom_of_its_element": {"Hf 5d": 1.29, "V 3d": 1.21}}, "structure": {"cell": {"a": 5.301, "c": 8.222}, "sites": [["Hf", "4f", "1/3", "2/3", 0.0626], ["V", "2a", 0, 0, 0], ["V", "6h", 0.8287, 0.6574, 0.25]], "relaxed_in": "r²SCAN", "starting_structure": "a calculated one from the Open Quantum Materials Database"}, "ground_state": {"method": "r²SCAN", "program": "our DFT code", "energy_above_hull_meV_per_atom": 21, "magnetic_order": "antiferromagnetic", "kind_of_order_is_decided_in_this_method": false}, "notes_on_the_results": {"notes": ["Within 1.5 eV of the Fermi level the density of states, per eV and atom and averaged over about 0.1 eV, is highest (2.42) at −1.00 eV. It stays above half of that from −1.43 to +0.23 eV. Within 1.5 eV of the Fermi level it is lowest (0.52) at +0.60 eV.", "The remaining notes are on the crystal's structure and ground state.", "The magnetic order is undecided, since the lowest states are too close to rank with confidence.", "In its magnetic order, a distortion strains the crystal by up to 0.8% and shifts atoms by up to 0.04 Å, which is averaged out in the structure that is given."]}, "run_times": {"this_property": ["Our DFT code, r²SCAN single point with density of states (24 atoms, 140 k-points, 728-point k-mesh for the density of states, spin-polarised): 2.8 min on 16 vCPUs (AMD EPYC)."]}}